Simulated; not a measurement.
{"material": "amorphous SiO₂/largely crystalline HfO₂ with an oxide layer of 75% Eu and 25% Ga", "family": "dipole layers between amorphous silica and largely crystalline hafnia", "design": {"dopant": "Ga", "codopant": "Eu", "share": 75}, "added_cations_1e14_per_cm2": {"Eu": 5.44, "Ga": 1.81}, "method": "Learned potentials made this structure. NEP89 quenched the two films, and PET-MAD relaxed them, and then, with every mass set to 25 u, melted the middle of the stack at 5000 K, held it at 3200 K for 4.5 ps, cooled it to 1400 K in 9 ps and then to 100 K, and relaxed it. r²SCAN in VASP at 420 eV (PAW, Γ point, dipole correction) then relaxed it for up to 12 steps, towards 0.12 eV/Å. Atoms tagged 0 stayed where the potentials put them, and those tagged 2 moved as one body. A threshold shift is the vacuum step of a blank, which is the same stack with a layer of HfO₂, less this stack's. The learned potential is poor for open 4f shells, so it melted Y in place of Eu, and only the DFT relaxation tells the two apart. There Eu is trivalent, with its 4f electrons held in the core, so their levels are left out of the gap. Our DFT code has no PAW file of Eu, Gd or Yb with 4f in the core, so VASP calculated these cells. The undoped ones are our DFT code's.", "check_against_measurements": "This method missed its check: for six elements, differences between mean shifts were 0.32 V off, where 0.25 was allowed and predicting no change gives 0.44. That supports a large change's direction, and not its size. The other quantities are unchecked. No measured shift was compared for Eu. No measured shift was compared for Ga.", "limits": "There is no silicon channel, gate metal or fixed charge, and the layer was put at the interface by hand. The potentials have no explicit long-range electrostatics. PET-MAD's energies favour large dipoles more than r²SCAN's do, so it probably exaggerates differences between layers. The slab's free faces can set its gap. The melt's height is fixed by an assumed volume for each oxide, which the added thickness mostly repeats.", "note": "This is one small glass. Its step scatters from glass to glass by 0.6 to 1.2 V, depending on the layer, so only the mean of many is a prediction. A state's shares are of its weight inside VASP's PAW spheres, and another division would give other shares.", "zero_of_the_shifts": "The blank only adds HfO₂ to HfO₂, which should shift nothing, yet its vacuum step lies 0.26 ± 0.05 V from that of the stack with no layer, for an unknown cause. So the zero of these shifts is unsure by about that much, and those from the blank were mostly more negative than the measured ones.", "threshold_shift_of_all_cells_V": {"mean": -0.338, "standard_error": 0.074, "cells": 128, "mean_from_the_stack_with_no_layer": -0.073}, "r2SCAN": {"vacuum_step_hafnia_less_silica_eV": -2.301, "slab_gap_eV": 3.448, "highest_filled_state_shares": {"Si": 0.0, "O": 0.96, "Hf": 0.0, "Eu": 0.04, "Ga": 0.0}, "lowest_empty_state_shares": {"Si": 0.0, "O": 0.14, "Hf": 0.86, "Eu": 0.0, "Ga": 0.0}, "threshold_shift_V": 1.34, "largest_force_left_eV_per_angstrom": 0.559, "dopants": {"Eu": {"effective_coordination_number": 4.96, "oxygen_bond_angstrom": 2.304, "share_of_its_oxygens_on_Si": 0.44, "share_of_its_oxygens_on_Hf": 0.44}, "Ga": {"effective_coordination_number": 3.98, "oxygen_bond_angstrom": 1.842, "share_of_its_oxygens_on_Si": 0.5, "share_of_its_oxygens_on_Hf": 0.25}}, "Si_O_Si_bridges": 41, "oxygens_on_one_Si": 14, "O_O_bonds": 0}, "structure_from_the_learned_potentials": {"cell_angstrom": [10.5, 10.5, 29.0], "elements": "Si O Si O O Si Si O Si O O O O Si O Si O O O O Si O Si O O Si Si Si O O O O Si O O Si O O O Si O O O Si O Si O O O O O O O Si Si O O O O O O O Si Si Si O Si O O Si O O Hf Hf Hf Hf Hf O O O Hf Hf O Hf Hf O O O O O O Hf O O O O O O Hf Hf O Hf O O O O O O Hf O O O Hf O Hf O Hf Hf O O O O O Hf O Hf O O O O O Hf Hf O Hf Hf O O O O O O O O O O O O O Eu O Eu O O Eu Ga Eu O Eu O O O Ga Eu", "tags": "11110010100100000000010111100001010100101010001010110011000111111111001122212222211122112112121211111212111212122212112122121212122112212111212211111111111111111111", "positions_angstrom": [[6.924, 4.75, 9.037], [4.482, 2.814, 11.83], [4.101, 9.145, 12.71], [10.003, 9.86, 11.77], [0.617, 8.298, 5.664], [5.634, 7.336, 8.344], [4.268, 4.074, 10.714], [6.863, 6.361, 8.794], [9.087, 9.286, 10.569], [8.092, 10.269, 7.74], [0.619, 5.64, 5.799], [4.738, 7.804, 9.6], [3.835, 1.949, 5.173], [0.667, 4.243, 6.629], [4.625, 6.351, 7.518], [8.202, 0.136, 6.145], [4.425, 3.103, 7.415], [7.179, 9.641, 5.333], [0.771, 4.534, 8.228], [8.822, 2.155, 8.374], [4.677, 1.736, 8.253], [5.504, 4.16, 9.605], [8.435, 2.931, 7.007], [2.248, 8.789, 9.569], [6.823, 6.036, 12.538], [10.0, 6.522, 16.513], [4.913, 1.304, 11.236], [1.352, 7.004, 6.259], [7.817, 1.752, 6.022], [5.42, 7.312, 5.172], [9.778, 3.491, 6.307], [9.324, 5.342, 12.436], [3.579, 0.453, 5.816], [0.644, 6.611, 17.798], [2.006, 3.444, 6.197], [3.233, 7.66, 10.224], [9.753, 10.49, 5.665], [1.272, 7.04, 7.893], [3.372, 8.02, 11.77], [5.799, 8.831, 5.738], [6.48, 1.184, 11.427], [2.869, 7.014, 5.711], [4.146, 0.083, 11.946], [7.788, 0.97, 8.788], [6.238, 1.427, 8.577], [0.658, 9.84, 6.161], [7.914, 4.588, 10.332], [2.009, 0.063, 5.606], [0.56, 4.635, 10.699], [0.725, 9.852, 7.77], [8.472, 0.292, 10.107], [1.286, 4.959, 13.178], [3.978, 0.544, 7.394], [3.627, 3.347, 6.019], [0.115, 4.355, 12.213], [10.035, 8.444, 9.528], [5.976, 8.555, 7.331], [4.214, 4.76, 5.42], [7.401, 4.099, 7.53], [10.182, 2.835, 12.443], [7.867, 8.364, 11.02], [4.166, 1.507, 9.77], [7.843, 4.892, 11.968], [1.674, 4.869, 9.592], [1.318, 5.034, 14.795], [4.328, 5.228, 11.807], [0.927, 8.508, 8.702], [0.792, 3.667, 15.431], [4.566, 9.791, 5.255], [4.319, 6.324, 5.915], [5.564, 8.65, 13.174], [2.922, 3.85, 9.813], [6.828, 4.433, 22.296], [9.416, 2.68, 23.395], [4.166, 9.682, 23.388], [3.98, 4.462, 16.643], [9.418, 9.68, 23.392], [8.269, 0.933, 23.82], [5.419, 6.181, 21.812], [2.698, 6.182, 22.007], [1.582, 4.433, 22.299], [5.2, 6.368, 19.621], [9.088, 5.227, 16.548], [0.078, 2.573, 19.588], [9.415, 6.179, 23.394], [5.46, 4.436, 23.771], [8.64, 5.893, 19.138], [0.884, 4.425, 20.05], [0.209, 7.935, 23.761], [4.588, 0.032, 17.882], [4.371, 2.976, 15.228], [1.582, 7.933, 22.291], [4.094, 8.158, 19.468], [8.268, 4.433, 23.823], [0.748, 9.897, 15.359], [0.209, 4.428, 23.769], [3.834, 2.813, 18.088], [0.999, 2.042, 17.912], [2.548, 7.609, 18.207], [2.686, 0.948, 18.404], [6.374, 6.558, 18.066], [6.831, 7.928, 22.293], [8.955, 0.828, 16.775], [2.695, 2.685, 22.011], [6.348, 2.326, 17.793], [7.278, 3.563, 12.737], [1.72, 9.619, 18.327], [0.171, 2.675, 21.813], [5.238, 2.513, 19.617], [7.95, 6.179, 22.001], [6.556, 7.974, 20.189], [5.416, 2.691, 21.812], [6.832, 0.933, 22.293], [2.695, 9.684, 22.0], [0.306, 9.669, 19.761], [5.458, 0.934, 23.76], [4.918, 1.394, 16.303], [5.361, 9.782, 19.586], [8.269, 7.926, 23.82], [9.435, 8.224, 19.704], [7.944, 2.684, 22.006], [3.019, 7.936, 23.818], [3.13, 8.18, 16.517], [4.166, 2.684, 23.397], [9.461, 0.668, 19.679], [1.58, 0.932, 22.293], [1.421, 0.978, 20.197], [3.018, 0.931, 23.819], [1.394, 7.78, 20.152], [0.168, 9.684, 21.807], [5.459, 7.933, 23.764], [7.89, 7.802, 18.512], [7.983, 1.139, 18.408], [3.018, 4.436, 23.828], [4.167, 6.183, 23.397], [10.452, 6.228, 19.738], [5.418, 9.678, 21.804], [6.609, 1.007, 20.118], [2.846, 5.341, 15.307], [5.977, 4.423, 19.866], [0.174, 6.178, 21.814], [6.134, 0.428, 15.248], [0.209, 0.928, 23.767], [7.942, 9.68, 22.011], [8.804, 3.01, 18.787], [5.763, 4.894, 16.142], [9.035, 7.86, 16.763], [8.397, 8.316, 13.905], [9.184, 0.531, 14.14], [0.239, 1.558, 15.668], [7.102, 9.68, 18.21], [7.924, 9.824, 15.442], [2.972, 9.326, 13.851], [3.648, 5.806, 18.364], [10.451, 8.929, 13.61], [7.119, 7.874, 12.616], [7.45, 4.558, 17.671], [4.018, 0.938, 20.058], [5.311, 4.339, 13.503], [2.881, 0.824, 16.251], [0.45, 6.468, 15.175], [2.442, 6.277, 9.929], [2.546, 9.599, 15.568], [8.501, 1.488, 12.274]]}, "structure_after_r2SCAN": {"cell_angstrom": [10.5, 10.5, 29.0], "elements": "Si O Si O O Si Si O Si O O O O Si O Si O O O O Si O Si O O Si Si Si O O O O Si O O Si O O O Si O O O Si O Si O O O O O O O Si Si O O O O O O O Si Si Si O Si O O Si O O Hf Hf Hf Hf Hf O O O Hf Hf O Hf Hf O O O O O O Hf O O O O O O Hf Hf O Hf O O O O O O Hf O O O Hf O Hf O Hf Hf O O O O O Hf O Hf O O O O O Hf Hf O Hf Hf O O O O O O O O O O O O O Eu O Eu O O Eu Ga Eu O Eu O O O Ga Eu", "tags": "11110010100100000000010111100001010100101010001010110011000111111111001122212222211122112112121211111212111212122212112122121212122112212111212211111111111111111111", "positions_angstrom": [[6.931, 4.753, 9.009], [4.439, 2.893, 11.799], [3.97, 9.22, 12.718], [9.998, 9.836, 11.784], [0.617, 8.298, 5.664], [5.634, 7.336, 8.344], [4.276, 4.116, 10.644], [6.863, 6.361, 8.794], [9.082, 9.319, 10.564], [8.092, 10.269, 7.74], [0.619, 5.64, 5.799], [4.693, 7.72, 9.614], [3.835, 1.949, 5.173], [0.667, 4.243, 6.629], [4.625, 6.351, 7.518], [8.202, 0.136, 6.145], [4.425, 3.103, 7.415], [7.179, 9.641, 5.333], [0.771, 4.534, 8.228], [8.822, 2.155, 8.374], [4.677, 1.736, 8.253], [5.534, 4.136, 9.579], [8.435, 2.931, 7.007], [2.253, 8.769, 9.559], [6.805, 6.177, 12.467], [9.699, 6.794, 16.389], [4.827, 1.358, 11.249], [1.352, 7.004, 6.259], [7.817, 1.752, 6.022], [5.42, 7.312, 5.172], [9.778, 3.491, 6.307], [9.314, 5.417, 12.346], [3.579, 0.453, 5.816], [0.321, 6.907, 17.674], [2.006, 3.444, 6.197], [3.182, 7.612, 10.252], [9.753, 10.49, 5.665], [1.272, 7.04, 7.893], [3.314, 8.053, 11.786], [5.799, 8.831, 5.738], [6.397, 1.206, 11.428], [2.869, 7.014, 5.711], [4.023, 0.166, 11.97], [7.788, 0.97, 8.788], [6.238, 1.427, 8.577], [0.658, 9.84, 6.161], [7.924, 4.597, 10.314], [2.009, 0.063, 5.606], [0.594, 4.354, 10.783], [0.725, 9.852, 7.77], [8.487, 0.335, 10.11], [1.228, 5.363, 13.143], [3.978, 0.544, 7.394], [3.627, 3.347, 6.019], [0.141, 4.46, 12.321], [10.024, 8.456, 9.534], [5.976, 8.555, 7.331], [4.214, 4.76, 5.42], [7.401, 4.099, 7.53], [10.288, 3.028, 12.966], [7.799, 8.441, 10.946], [4.136, 1.536, 9.762], [7.806, 5.022, 11.916], [1.62, 4.821, 9.628], [1.31, 5.521, 14.752], [4.309, 5.338, 11.666], [0.92, 8.506, 8.703], [1.042, 4.176, 15.578], [4.566, 9.791, 5.255], [4.319, 6.324, 5.915], [5.458, 8.77, 13.202], [2.95, 3.904, 9.728], [6.353, 4.785, 22.133], [8.941, 3.031, 23.231], [3.69, 10.034, 23.224], [3.599, 4.801, 16.464], [8.943, 10.031, 23.229], [7.794, 1.285, 23.657], [4.944, 6.532, 21.648], [2.223, 6.534, 21.844], [1.107, 4.784, 22.135], [4.834, 6.697, 19.44], [8.845, 5.456, 16.322], [-0.316, 2.909, 19.427], [8.94, 6.53, 23.23], [4.984, 4.787, 23.608], [8.291, 6.242, 18.966], [0.481, 4.771, 19.928], [-0.266, 8.286, 23.597], [4.213, 0.377, 17.756], [4.003, 3.296, 15.106], [1.107, 8.285, 22.127], [3.73, 8.486, 19.342], [7.793, 4.784, 23.659], [0.477, 10.29, 15.083], [-0.266, 4.78, 23.605], [3.477, 3.15, 17.937], [0.643, 2.423, 17.792], [2.19, 7.958, 18.11], [2.288, 1.316, 18.258], [6.018, 6.897, 17.908], [6.356, 8.279, 22.129], [8.638, 1.19, 16.603], [2.22, 3.036, 21.847], [5.981, 2.622, 17.638], [7.234, 3.717, 12.717], [1.342, 9.972, 18.201], [-0.304, 3.026, 21.649], [4.857, 2.846, 19.453], [7.474, 6.53, 21.837], [6.174, 8.312, 20.033], [4.941, 3.042, 21.648], [6.357, 1.284, 22.129], [2.22, 10.035, 21.836], [-0.084, 10.022, 19.608], [4.983, 1.286, 23.596], [4.565, 1.727, 16.195], [4.976, 10.13, 19.424], [7.794, 8.277, 23.657], [9.073, 8.559, 19.53], [7.469, 3.036, 21.842], [2.544, 8.288, 23.654], [2.8, 8.574, 16.47], [3.691, 3.036, 23.234], [9.087, 0.986, 19.478], [1.104, 1.284, 22.13], [1.014, 1.323, 20.055], [2.543, 1.283, 23.655], [1.002, 8.13, 20.012], [-0.308, 10.035, 21.644], [4.984, 8.285, 23.6], [7.522, 8.145, 18.366], [7.624, 1.446, 18.205], [2.543, 4.788, 23.664], [3.692, 6.535, 23.233], [10.081, 6.574, 19.59], [4.943, 10.03, 21.641], [6.21, 1.342, 19.966], [2.82, 6.021, 15.112], [5.609, 4.758, 19.756], [-0.301, 6.53, 21.65], [5.729, 0.748, 15.114], [-0.266, 1.279, 23.603], [7.466, 10.032, 21.847], [8.412, 3.31, 18.662], [5.427, 5.151, 16.009], [8.705, 8.101, 16.648], [8.303, 8.493, 13.82], [8.775, 0.924, 14.002], [-0.092, 2.038, 15.281], [6.741, 10.011, 18.068], [7.593, 10.112, 15.215], [2.777, 9.379, 13.808], [3.296, 6.147, 18.203], [10.505, 8.761, 13.577], [7.021, 8.026, 12.554], [7.125, 4.868, 17.509], [3.62, 1.293, 19.898], [5.2, 4.546, 13.49], [2.528, 1.186, 16.116], [0.248, 6.838, 15.088], [2.246, 6.28, 10.052], [2.268, 9.961, 15.444], [8.44, 1.75, 12.104]]}, "run_times": ["melt and quench of 2 cells with the learned potential PET-MAD, 64 runs (164 atoms): 2,820 to 4,438 s each on 4 vCPUs (AMD EPYC, Intel Xeon).", "r²SCAN relaxation in VASP, 128 runs (164 atoms): 998 to 4,667 s each on 16 vCPUs (AMD EPYC, Intel Xeon).", "HSE06 single point in VASP, 4 runs (164 atoms): 1,735 to 1,908 s each on 16 vCPUs (AMD EPYC, Intel Xeon)."]}